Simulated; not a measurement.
{"formula": "LiTaO3", "space_group": "P4/mbm", "property": "spin–orbit splittings at the band edges", "method": {"name": "r²SCAN with spin–orbit coupling", "program": "dft", "known_error": "In our tests on 11 semiconductors with no atom heavier than tellurium, r²SCAN's split-off energies were typically 5% under the measured ones (in Carrier and Wei, arXiv:cond-mat/0403409), while its gaps are usually too narrow, and its spin splittings have had only one test against measurement (Sakano et al., arXiv:1205.3005)."}, "notes": ["The bands, and so the gap, were made self-consistent with spin–orbit coupling, with no atom moved.", "The crystal has an inversion, which with time reversal keeps every level twofold, so no band's spins are split.", "The remaining notes are on the crystal's structure and ground state.", "The gap in r²SCAN is typically 20 to 30% too narrow, by our tests.", "With spin–orbit coupling a gap in r²SCAN is usually too narrow, so it needn't be nearer the real one than the gap without."], "values": {"r²SCAN_gap_without_the_coupling_eV": 2.92, "r²SCAN_gap_with_the_coupling_eV": 2.78, "valence_top_at": "Z", "conduction_bottom_at": "Γ", "valence_spin_splitting_meV": 0, "valence_spin_splitting_coefficient_α_eV_Å": 0, "conduction_spin_splitting_meV": 0, "conduction_spin_splitting_coefficient_α_eV_Å": 0}, "measured": ["Measured on LiTaO3 (R3c): band gap 4.7 eV.", "Measured on LiTaO3 (R3c): optical gap 4.64 eV (single crystal, optical absorption).", "Measured on LiTaO3 (near-stoichiometric ferroelectric LiTaO3, R3c): optical gap 4.7 eV (UV-visible-NIR absorption)."], "structure": {"cell": {"a": 5.379, "c": 3.916}, "sites": [["Li", "2c", 0, 0.5, 0.5], ["Ta", "2a", 0, 0, 0], ["O", "2b", 0, 0, 0.5], ["O", "4g", 0.1785, 0.6785, 0]], "relaxed_in": "r²SCAN", "starting_structure": "a calculated one from the Alexandria database"}, "ground_state": {"method": "r²SCAN", "program": "dft", "energy_above_hull_meV_per_atom": 104, "magnetic_order": "none"}, "notes_on_the_results": {"notes": ["Without the coupling, neither edge is a threefold level that lies clear of the other bands, so no split-off energy is given.", "The remaining notes are on the crystal's structure and ground state.", "The crystal lies 104 meV per atom above another structure of this formula, a measured one (COD 2101846) in space group R3c."]}, "run_times": {"this_property": ["r²SCAN+SOC single point with band energies (10 atoms, 72 k-points, with a search for the band edges over many further k-points): 8 s on 16 vCPUs (AMD EPYC)."]}}